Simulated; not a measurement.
{"formula": "P", "space_group": "C2/m", "property": "quasiparticle band gap", "method": {"name": "G₀W₀ from r²SCAN, without phonons or spin–orbit coupling", "program": "dft", "known_error": "In our one test on a crystal of molecules or rare-gas atoms, argon, G₀W₀ from r²SCAN was a few tenths of an eV narrower than the measured band gap."}, "notes": ["The DFT code gives the quasiparticle levels, and our own scripts extrapolate them in plane waves and k-points and interpolate them onto a denser mesh of k-points.", "Coordinates of k are in the reciprocal axes of the conventional cell."], "caution": "The crystal's structure or ground state is in some doubt; see the notes after the results.", "structure": {"cell": {"a": 9.238, "b": 8.265, "c": 5.422, "beta": 90.28}, "sites": [["P", "4i", 0.1488, 0, 0.2559], ["P", "4i", 0.2837, 0, 0.9244], ["P", "8j", 0.1452, 0.3674, 0.7457]], "relaxed_in": "r²SCAN+rVV10", "starting_structure": "a calculated one from the Materials Project"}, "values": {"band_gap_eV": 4.18, "gap_type": "indirect", "valence_top_at": "zone-boundary point k = (0.5, 0.5, −0.5)", "conduction_bottom_at": "Γ", "least_direct_gap_eV": 4.54, "least_direct_gap_at": "near k = (0.23, 0, −0.1)", "numerical_error_eV": 0.06, "quasiparticle_weight_at_valence_top": 0.77, "quasiparticle_weight_at_conduction_bottom": 0.79, "gap_between_the_same_states_in_r²SCAN_eV": 2.84, "gap_between_the_same_states_with_bare_exchange_eV": 8.5}, "measured": ["Measured on P (black phosphorus, Cmce): band gap 0.3 eV (direct).", "Measured on P (A17, Cmce): band gap 0.3 eV.", "Measured on P (orthorhombic black phosphorus (A17), Cmce): band gap 0.35 eV.", "Measured on P (black phosphorus, Cmce): band gap 0.3 eV (bulk).", "Measured on P (black phosphorus (orthorhombic, layered), Cmce): band gap 0.28 eV (12 K, FTIR reflectivity)."], "ground_state": {"method": "r²SCAN+rVV10", "program": "dft", "energy_above_hull_meV_per_atom": 171, "band_gap_eV": 2.82, "magnetic_order": "none"}, "notes_on_the_results": {"notes": ["G₀W₀ starts from r²SCAN without rVV10, whose gap on this structure is 2.84 eV.", "On 32 k-points, with the screening and the empty bands cut off at 100 eV, G₀W₀'s gap is an unconverged 4.08 eV. Extrapolating the mesh, from 16 and 32 points, changes that by +0.01 eV. Extrapolating the basis, by runs with harder PAW files and cutoffs of up to 260 eV on a coarser mesh, and by a remainder that is fitted to higher cutoffs in small cells, changes it by +0.09 eV. The numerical error is about ±0.06 eV, mostly from the basis.", "Excitons absorb light below this gap, in a crystal of molecules or rare-gas atoms by several tenths of an eV to several eV.", "The remaining notes are on the crystal's structure and ground state.", "The crystal lies 171 meV per atom above another structure of this formula, in space group P2/c, whose strongest bonds, judged by their lengths, form layers."]}, "run_times": {"this_property": ["G₀W₀@r²SCAN quasiparticle energies with their ground state, 6 runs (8 atoms): from 28 s (2 k-points, 490 bands, 100 eV screening cutoff) to 5.9 min (2 k-points, 1,990 bands, 260 eV screening cutoff) on 4 vCPUs (Intel Xeon), summing to 16 min.", "r²SCAN+rVV10 single point with band energies (8 atoms, 48 k-points, bands at 11 k-points): 8 s on 4 vCPUs (Intel Xeon).", "Together these used 66 vCPU-minutes."]}}